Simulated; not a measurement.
{"formula": "CaAuBr4", "space_group": "P2_1/c", "property": "refractive index and optical absorption", "method": {"name": "r²SCAN+rVV10 by independent particles, moved to HSE06's gap, without excitons, local fields, phonons or spin–orbit coupling", "program": "dft", "known_error": "We have no test on magnets, and in our tests on 54 other crystals with direct gaps over 1.2 eV, it missed the refractive index measured below the gap by 3% on average."}, "notes": ["The onsets share the error of HSE06's gap. We have no test on such magnets, and in our tests on 44 magnetic insulators of 3d metals HSE06 missed the measured gap by 0.7 eV on average.", "The remaining notes are on the crystal's structure and ground state.", "Without a U, the gap in r²SCAN+rVV10 of a compound with moments on an open d shell can be several times too narrow.", "r²SCAN+rVV10 can choose the wrong magnetic order, or give one to a crystal that really has none."], "caution": "Some of these results are doubtful; see the notes after them.", "structure": {"cell": {"a": 6.823, "b": 4.224, "c": 14.016, "beta": 117.63}, "sites": [["Ca", "2a", 0, 0, 0], ["Au", "2d", 0.5, 0, 0.5], ["Br", "4e", 0.2065, 0.1284, 0.8657], ["Br", "4e", 0.3051, 0.4995, 0.1247]], "relaxed_in": "r²SCAN+rVV10", "starting_structure": "a calculated one from the Alexandria database"}, "values": {"refractive_index_at_long_wavelengths": 2.19, "electronic_permittivity": 4.8, "refractive_index_at_589_nm": 2.38, "refractive_index_at_589_nm_by_polarisation": {"along b": 2.27, "at 16° from c": 2.38, "at 44° from a": 2.48}, "birefringence_at_long_wavelengths": 0.292, "birefringence_at_589_nm": 0.208, "abbe_number": null, "onset_of_direct_absorption_at_1_per_μm_eV": 1.29, "onset_above_band_gap_eV": 0.01, "onset_of_direct_absorption_at_10_per_μm_eV": 1.42, "direct_absorption_at_589_nm_per_μm": 0, "efficiency_of_an_ideal_solar_cell_0.5_μm_thick_by_direct_absorption_percent": 20.4}, "ground_state": {"method": "r²SCAN+rVV10", "program": "dft", "energy_above_hull_meV_per_atom": 53, "magnetic_order": "antiferromagnetic"}, "notes_on_the_results": {"notes": ["Every transition is moved up by 0.74 eV, which makes the least direct gap 1.29 eV, as in HSE06. That is also its band gap, to within 0.02 eV.", "The transition across r²SCAN+rVV10's least direct gap is weak: its Kane energy 2|p|²/m is 0.03 eV, as a mean over polarisations. No transition at that point up to 3.0 eV higher has a mean Kane energy of 1 eV.", "Some polarisation reaches 1 per μm at 1.29 eV, and at 1.38 eV all of them do, a spread of 0.10 eV. The first polarisation lies at 4° from a and the last nearly perpendicular to the ab plane, 80° apart.", "Up to 8 eV, the mean ε₂, smoothed by 0.1 eV, has peaks of 2.6 at 1.5 eV, 1.9 at 2.4 eV, 2.7 at 3.0 eV and 2.8 at 4.7 eV.", "The mean index doesn't rise from 656 nm to 486, where it is 2.19 and 2.05, so it has no Abbe number.", "Sunlight (AM1.5G) offers 36.4 mA/cm² above the band gap of 1.28 eV, of which a film 500 nm thick on a mirror, with no reflection at its front, absorbs 22.9. With only the radiative loss of a perfect absorber with that gap, a film's efficiency would be 20.4%. That is as uncertain as the absorption near the edge.", "The shift exceeds the gap that it corrects, so the strength of the absorption near the edge is uncertain. Where that absorption is strong, the index is uncertain too, even at long wavelengths. In a magnet one shift for all transitions is crude, and those within an ion's own shell, which colour many such crystals, are missing. Local fields would lower the index and the absorption most for light polarised perpendicular to its layers. In our tests on four layered semiconductors, that index less the one within the layers was 0.2 to 0.6 too high, so a large birefringence may be half the real one, and a small one many times too small or of the wrong sign. If p, d or f levels of Au form a band edge, spin–orbit coupling mixes them, which can brighten a weak or forbidden transition, though not one that parity forbids, and can shrink the spread between polarisations."]}, "run_times": {"this_property": ["HSE06 single point with band energies (24 atoms, 15 k-points, bands at 12 k-points, spin-polarised): 33 s on 32 vCPUs (AMD EPYC).", "r²SCAN+rVV10 single point with independent-particle optics (24 atoms, 56 k-points, 28-point k-mesh for the optics, 259 bands, k·p interpolation between the k-points, spin-polarised): 2.0 min on 16 vCPUs (Intel Xeon).", "r²SCAN+rVV10 single point with independent-particle optics (24 atoms, 56 k-points, 1 k-point for the optics, 58 empty bands, spin-polarised): 28 s on 16 vCPUs (AMD EPYC).", "Together these used 58 vCPU-minutes."]}}